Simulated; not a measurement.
{"material": "Pbam Ti₉Se₂(010) on I4/mcm Ta₅Si₃(110)", "family": "joints between two conductors", "design": {"substrate": "Ta5Si3", "film": "Ti9Se2", "fit": 1}, "method": "One abrupt interface between two stoichiometric slabs in vacuum, at 0 K, with the film strained to the substrate. Indices are on the axes of each space group's standard setting. Each crystal was relaxed beforehand in r²SCAN+rVV10 in VASP. The learned potential PET-MAD ranked its faces and endings, and with D3 chose the arrangement, and but for magnetic metals and some other magnets set the film's thinning and inner displacements and each slab's far face, which DFT holds as they are. r²SCAN+rVV10 in our DFT code (PAW, 480 eV, dipole correction) relaxed up to 6 Å on each side of the interface, and the same atoms of each slab alone, for up to three pairs of endings. The values are those of the pair with the highest work of separation less the cost of its two cuts, which is the potential's less what the bare slabs gain in DFT.", "check_against_measurements": {"summary": "The works were compared with published values for 30 pairs. The 6 pairs of solid elements, whose values rest on estimated surface energies, were 0.27 J/m² off (root mean square), but the 24 of a metal on a carbide, nitride or boride, mostly measured as liquid drops and then raised by 28% (the median by which the solid metals' calculated surface energies exceed their liquids' measured surface tensions), were 1.3 J/m² too high on average, and their differences hardly beat predicting none (1.15 against 1.26 J/m²). The work functions of 41 faces, nearly all of elements, were 0.31 eV off, and 0.11 eV too low on average. Works between other compounds, and the distance, are unchecked. About a fifth of the library was added after this comparison: most of its magnets, ordered alloys and semimetals, every crystal of over 24 atoms, and those with Pr, Nd or a noble gas.", "properties": {"work of separation": {"bar": "missed, with an error in a change of 1.18 J/m², against a bar of 0.45 and 1.44 for predicting no change", "least_change_taken_as_resolved": "1.45 J/m²"}, "contact potential": {"bar": "missed, with an error in a change of 0.41 eV, against a bar of 0.30 and 0.82 for predicting no change", "least_change_taken_as_resolved": "0.45 eV"}}}, "warnings": ["Nothing tests how far the two crystals would react in time, or whether this interface could be grown. Other faces, endings or oxygen contents can give very different values."], "substrate": {"formula": "Ta5Si3", "space_group": "I4/mcm", "lattice_lengths_A": [9.935, 9.935, 5.081], "face": "(110)", "cells_in_the_ending": 1, "outer_planes_before_relaxing": "Ta₂, Ta₂Si at 1.0 Å, Si₂ at 2.1 Å", "on_the_relaxed_bare_face": "each element's outermost atom lies at a depth of 0.0 Å for Ta and 0.6 Å for Si", "bare_work_function_eV": 4.24}, "film": {"formula": "Ti9Se2", "space_group": "Pbam", "lattice_lengths_A": [6.796, 15.381, 3.469], "face": "(010)", "cells_in_the_ending": 1, "outer_planes_before_relaxing": "TiSe, Ti at 1.1 Å, Ti at 2.0 Å, Ti at 2.4 Å", "on_the_relaxed_bare_face": "each element's outermost atom lies at a depth of 0.0 Å for Se and 0.2 Å for Ti", "note": "The lattice lengths are the unstrained crystal's, and the bare levels the strained film's.", "bare_work_function_eV": 4.02}, "fit": "3 cells of Ti₉Se₂(010) on 2 of Ta₅Si₃(110), with [10-1] along [1-1-1], in 71.4 Å² and 130 atoms; the film is strained by +4.8% and −3.7% in the plane and +0.3% along its normal", "values": {"work_of_separation_J_per_m2": 3.24, "shortest_distance_across_A": 2.55, "contact_potential_eV": -0.22}, "standard_errors": {}, "definitions": {"work_of_separation_J_per_m2": "The energy to part the interface into two relaxed slabs, with the film still strained.", "shortest_distance_across_A": "The shortest distance between an atom of the substrate and one of the film.", "contact_potential_eV": "The film's work function less the substrate's, on the bare faces that join."}, "search": ["the learned potential PET-MAD, with D3's dispersion, relaxed 30 placings of 3 pairs of endings, and has a work of separation of 3.46 J/m² for this one", "Ta₅Si₃ ends, before relaxing and in one cell of its face, in Ta₂, Ta₂Si at 1.0 Å, Si₂ at 2.1 Å", "Ti₉Se₂ ends, before relaxing and in one cell of its face, in TiSe, Ti at 1.1 Å, Ti at 2.0 Å, Ti at 2.4 Å"], "other_endings": ["in the same DFT with Ta₅Si₃ ending in Ta₂Si, Ta₂ at 1.1 Å, Ta₂Si₂ at 2.5 Å, which ranks 0.22 J/m² behind: contact potential −0.07 eV and work of separation 3.01 J/m², with a bare work function of 4.09 eV for Ta₅Si₃ and Se–Ta nearest across (its joined cell's furthest atom, of Ti, moved 1.02 Å)", "in the same DFT with Ta₅Si₃ ending in Si₂, Ta₂Si at 1.1 Å, Ta₂ at 2.1 Å, which ranks 0.45 J/m² behind: contact potential −0.93 eV and work of separation 2.77 J/m², with a bare work function of 4.95 eV for Ta₅Si₃ and Ti–Si nearest across (its joined cell's furthest atom, of Ti, moved 1.86 Å; less sure, for a rearranged joined cell)"], "bonding": "shortest distance across 2.55 Å (Ti–Ta, the film's atom first); contacts within 1.17 times their covalent radii and 0.7 Å of both atoms' shortest: Ti–Ta 22.4 per nm² at 2.55–3.51 Å, Se–Ta 8.4 per nm² at 2.55–3.25 Å, Ti–Si 2.8 per nm² at 2.64–2.73 Å", "structure": {"cell_A": [[-2.54, 7.025, 0.0], [-10.161, 0.0, 0.0], [0.0, 0.0, 40.96]], "symbols": "Ta Ta Si Si Ta Ta Si Ta Ta Si Si Ta Ta Si Ta Ta Ta Ta Si Si Ta Ta Si Ta Ta Si Si Ta Ta Si Ta Ta Ta Ta Si Si Ta Ta Si Ta Ta Si Si Ta Ta Si Ta Ta Ta Ta Si Si Ta Ta Si Ta Ta Si Si Ta Ta Si Ta Ta Ti Se Ti Ti Ti Ti Ti Ti Ti Se Ti Ti Se Ti Ti Ti Ti Ti Ti Ti Se Ti Ti Se Ti Ti Ti Ti Ti Ti Ti Se Ti Ti Se Ti Ti Ti Ti Ti Ti Ti Se Ti Ti Se Ti Ti Ti Ti Ti Ti Ti Se Ti Ti Se Ti Ti Ti Ti Ti Ti Ti Se Ti", "substrate_atoms": 64, "positions_from_the_learned_potential_A": [[-8.89, 3.51, 6.67], [-11.43, 3.51, 6.68], [-10.16, 5.8, 6.54], [-10.16, 1.23, 6.54], [-2.54, 6.0, 7.87], [-2.54, 1.03, 7.88], [-2.55, 3.52, 8.9], [-10.16, 2.09, 9.09], [-10.16, 4.94, 9.09], [-1.27, 0.0, 10.0], [-6.35, 7.02, 10.0], [-2.54, 4.96, 11.06], [-2.54, 2.06, 11.06], [-10.16, 3.51, 11.23], [-10.16, 1.02, 12.11], [-10.16, 6.01, 12.11], [-1.27, 3.51, 13.55], [-8.89, 3.51, 13.55], [-2.54, 5.84, 13.55], [-2.54, 1.19, 13.55], [-10.14, 6.01, 14.96], [-10.16, 1.04, 14.95], [-10.17, 3.53, 15.83], [-2.54, 2.08, 16.06], [-2.54, 4.93, 16.04], [-3.79, 0.02, 17.06], [-3.83, 7.01, 16.97], [-10.16, 4.97, 18.02], [-10.12, 2.07, 17.97], [-2.58, 3.51, 18.3], [-2.37, 0.94, 19.09], [-2.6, 6.09, 18.98], [-3.81, 3.51, 6.67], [-6.35, 3.51, 6.68], [-5.08, 5.8, 6.54], [-5.08, 1.23, 6.54], [-7.62, 6.0, 7.87], [-7.62, 1.03, 7.88], [-7.63, 3.52, 8.9], [-5.08, 2.09, 9.09], [-5.08, 4.94, 9.09], [-6.35, 0.0, 10.0], [-11.43, 7.02, 10.0], [-7.62, 4.96, 11.06], [-7.62, 2.06, 11.06], [-5.08, 3.51, 11.23], [-5.08, 1.02, 12.11], [-5.08, 6.01, 12.11], [-6.35, 3.51, 13.55], [-3.81, 3.51, 13.55], [-7.62, 5.84, 13.55], [-7.62, 1.19, 13.55], [-5.09, 5.99, 14.97], [-5.08, 1.01, 14.99], [-5.08, 3.5, 15.9], [-7.62, 2.08, 16.06], [-7.61, 4.95, 16.06], [-11.44, 7.01, 16.96], [-8.88, 7.02, 17.07], [-5.11, 4.91, 18.14], [-5.14, 2.06, 18.14], [-7.65, 3.51, 18.31], [-7.76, 0.95, 19.03], [-7.52, 6.07, 19.12], [-8.98, 2.81, 34.24], [-3.73, 4.9, 34.42], [-1.71, 3.12, 33.59], [-12.16, 5.63, 32.61], [-9.99, 1.35, 32.22], [-10.15, 3.85, 31.52], [-2.69, 3.94, 30.53], [-8.14, 1.98, 30.21], [-10.92, 2.21, 29.28], [-8.99, 0.39, 28.43], [-11.29, 4.84, 28.21], [-8.74, 2.5, 26.98], [-1.37, 2.73, 26.77], [-3.3, 4.55, 25.91], [-10.67, 4.29, 25.0], [-10.31, 1.57, 24.67], [-7.62, 1.61, 23.7], [-2.47, 3.71, 23.13], [-9.57, 3.27, 22.61], [-9.63, 0.83, 21.21], [-1.25, 2.68, 20.89], [-11.56, 5.23, 21.03], [-1.36, 0.46, 34.24], [-6.27, 2.56, 34.42], [-4.25, 0.78, 33.59], [-4.54, 3.28, 32.61], [-4.91, 6.04, 32.22], [-2.53, 1.51, 31.52], [-5.23, 1.6, 30.53], [-3.06, 6.66, 30.21], [-5.84, 6.9, 29.28], [-3.91, 5.07, 28.43], [-3.67, 2.5, 28.21], [-1.12, 0.16, 26.98], [-3.91, 0.39, 26.77], [-5.84, 2.21, 25.91], [-3.03, 1.96, 25.04], [-5.26, 6.22, 24.64], [-2.65, 6.23, 23.54], [-4.88, 1.48, 23.2], [-2.06, 1.0, 22.63], [-4.6, 5.68, 21.16], [-3.99, 0.57, 21.01], [-3.85, 3.19, 20.6], [-6.44, 5.15, 34.24], [-8.82, 0.22, 34.42], [-9.33, 5.46, 33.59], [-7.08, 0.94, 32.61], [-7.45, 3.69, 32.22], [-7.61, 6.2, 31.52], [-10.31, 6.28, 30.53], [-5.6, 4.32, 30.21], [-8.38, 4.56, 29.28], [-6.45, 2.73, 28.43], [-6.21, 0.16, 28.21], [-6.2, 4.84, 26.98], [-8.99, 5.07, 26.77], [-10.92, 6.89, 25.91], [-8.15, 6.67, 25.01], [-7.77, 3.99, 24.68], [-5.25, 3.9, 23.31], [-10.08, 6.07, 23.18], [-7.16, 5.7, 22.59], [-6.76, 3.47, 20.75], [-9.03, 5.05, 20.91], [-6.55, 0.72, 21.25]], "relaxed_positions_A": [[-8.89, 3.51, 6.67], [-11.43, 3.51, 6.68], [-10.16, 5.8, 6.54], [-10.16, 1.23, 6.54], [-2.54, 6.0, 7.87], [-2.54, 1.03, 7.88], [-2.55, 3.52, 8.9], [-10.16, 2.09, 9.09], [-10.16, 4.94, 9.09], [-1.27, 0.0, 10.0], [-6.35, 7.02, 10.0], [-2.54, 4.96, 11.06], [-2.54, 2.06, 11.06], [-10.16, 3.51, 11.23], [-10.16, 1.02, 12.11], [-10.16, 6.01, 12.11], [-1.27, 3.51, 13.55], [-8.89, 3.51, 13.55], [-2.54, 5.84, 13.55], [-2.54, 1.19, 13.55], [-10.14, 6.02, 14.98], [-10.17, 1.03, 14.97], [-10.17, 3.53, 15.86], [-2.55, 2.07, 16.07], [-2.53, 4.94, 16.05], [-3.8, 0.01, 17.08], [-3.84, 7.01, 16.99], [-10.16, 4.96, 18.05], [-10.15, 2.07, 18.01], [-2.58, 3.53, 18.3], [-2.38, 0.95, 19.11], [-2.6, 6.12, 19.01], [-3.81, 3.51, 6.67], [-6.35, 3.51, 6.68], [-5.08, 5.8, 6.54], [-5.08, 1.23, 6.54], [-7.62, 6.0, 7.87], [-7.62, 1.03, 7.88], [-7.63, 3.52, 8.9], [-5.08, 2.09, 9.09], [-5.08, 4.94, 9.09], [-6.35, 0.0, 10.0], [-11.43, 7.02, 10.0], [-7.62, 4.96, 11.06], [-7.62, 2.06, 11.06], [-5.08, 3.51, 11.23], [-5.08, 1.02, 12.11], [-5.08, 6.01, 12.11], [-6.35, 3.51, 13.55], [-3.81, 3.51, 13.55], [-7.62, 5.84, 13.55], [-7.62, 1.19, 13.55], [-5.1, 5.99, 14.99], [-5.08, 1.01, 15.01], [-5.07, 3.5, 15.92], [-7.63, 2.08, 16.06], [-7.61, 4.96, 16.07], [-11.44, 7.01, 16.98], [-8.88, 7.02, 17.09], [-5.13, 4.9, 18.19], [-5.14, 2.07, 18.19], [-7.71, 3.5, 18.31], [-7.77, 0.93, 19.06], [-7.53, 6.08, 19.15], [-8.88, 2.81, 34.32], [-3.64, 4.9, 34.5], [-1.61, 3.12, 33.67], [-12.06, 5.63, 32.69], [-9.9, 1.35, 32.3], [-10.06, 3.85, 31.6], [-2.59, 3.94, 30.62], [-8.05, 1.98, 30.3], [-10.82, 2.21, 29.37], [-8.9, 0.39, 28.51], [-11.19, 4.84, 28.3], [-8.65, 2.5, 27.06], [-1.28, 2.73, 26.85], [-3.21, 4.55, 25.99], [-10.61, 4.32, 25.05], [-10.18, 1.58, 24.72], [-7.58, 1.69, 23.68], [-2.46, 3.76, 23.23], [-9.54, 3.3, 22.69], [-9.59, 0.86, 21.26], [-1.26, 2.68, 20.94], [-11.57, 5.26, 21.11], [-1.26, 0.46, 34.32], [-6.18, 2.56, 34.5], [-4.15, 0.78, 33.67], [-4.44, 3.28, 32.69], [-4.82, 6.04, 32.3], [-2.44, 1.51, 31.6], [-5.13, 1.6, 30.62], [-2.97, 6.66, 30.3], [-5.74, 6.9, 29.37], [-3.82, 5.07, 28.51], [-3.57, 2.5, 28.3], [-1.03, 0.16, 27.06], [-3.82, 0.39, 26.85], [-5.75, 2.21, 25.99], [-2.95, 1.97, 25.08], [-5.17, 6.22, 24.69], [-2.64, 6.28, 23.59], [-4.85, 1.48, 23.27], [-2.03, 1.0, 22.68], [-4.52, 5.68, 21.21], [-3.96, 0.52, 21.07], [-3.89, 3.12, 20.66], [-6.34, 5.15, 34.32], [-8.72, 0.22, 34.5], [-9.24, 5.46, 33.67], [-6.98, 0.94, 32.69], [-7.36, 3.69, 32.3], [-7.52, 6.2, 31.6], [-10.21, 6.28, 30.62], [-5.51, 4.32, 30.3], [-8.28, 4.56, 29.37], [-6.36, 2.73, 28.51], [-6.11, 0.16, 28.3], [-6.11, 4.84, 27.06], [-8.9, 5.07, 26.85], [-10.83, 6.89, 25.99], [-8.07, 6.67, 25.07], [-7.71, 3.98, 24.77], [-5.24, 3.9, 23.42], [-10.09, 6.19, 23.31], [-7.12, 5.67, 22.67], [-6.68, 3.49, 20.74], [-9.03, 5.11, 20.99], [-6.51, 0.75, 21.27]], "largest_force_eV_per_A": 0.055}, "run_times": ["structure search with the learned potential PET-MAD and D3 (130 atoms): 218 s on 16 vCPUs (Intel Xeon).", "r²SCAN+rVV10 relaxation of a slab in our DFT code, 7 runs (64 to 130 atoms): 43 to 701 s each on 16 vCPUs (AMD EPYC, Intel Xeon).", "r²SCAN+rVV10 single point of a slab in our DFT code, 3 runs (130 atoms): 198 to 219 s each on 60 vCPUs (AMD EPYC, Intel Xeon).", "r²SCAN+rVV10 single point of a slab in our DFT code, 4 runs (64 to 66 atoms): 56 to 167 s each on 16 vCPUs (AMD EPYC)."]}